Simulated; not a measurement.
{"formula": "Zr2Fe3Cu", "space_group": "P6_3/mmc", "property": "orbital make-up of the electronic states", "method": {"name": "r²SCAN, with Löwdin's projections of the states", "program": "our DFT code", "known_error": "In our tests on 61 crystals, our DFT code and VASP agreed within 0.05 eV on a centre and 1 point on a share nine times in ten, but another choice of orbitals often changes a share by 10 to 60% of itself, and typically moves a centre by 0.1 eV, or by 0.3 for an early metal's d and 0.7 for a metal's p."}, "notes": ["Our DFT code projects the states on free atoms' orbitals, made orthogonal by Löwdin's method, and our own script averages over energy, so counts and shares are approximate.", "A shell's centre is the mean energy of the middle 80% of its filled states, over all its element's atoms, and its marks are the means around their 10% and 90% points. Its count includes its share of the bonds, so a formally empty shell has one too.", "Energies are from the Fermi level, and states are counted down to −12 eV, or −17 for Zr 4d. A shell may have gaps between its marks, so its centre is a mean and needn't be a level. Weight in a distant band can pull a mark far out, and the centre too.", "Densities of states are of both spins, and are converged to about 5%, except beside narrow peaks and in dips. Those at the Fermi level are averaged over about 0.1 eV, so beside a steep edge they take in its tail.", "The rest of the states lies in shells that aren't named, such as most elements' outer s, or in no orbital, as between the atoms. Most metals' empty p shells aren't projected on, so their neighbours' counts and shares take in part of that weight.", "The remaining notes are on the crystal's structure and ground state.", "r²SCAN puts the magnetic metals Cr, Fe and Co too low in energy beside many of their compounds, so one that has been made can seem unstable, most of all where that element is among its competing phases.", "r²SCAN can give a metal moments that are too large, or that the real one lacks, and can choose the wrong order."], "values": {"filled_shells": {"Zr 4d": {"electrons_per_atom": 3.3, "centre_eV": -2.04, "lower_mark_eV": -4.5, "upper_mark_eV": -0.4}, "Fe 3d": {"electrons_per_atom": 6.8, "centre_eV": -2.32, "lower_mark_eV": -4.1, "upper_mark_eV": -0.7}, "Cu 3d": {"electrons_per_atom": 9.6, "centre_eV": -3.46, "lower_mark_eV": -4.2, "upper_mark_eV": -2.0}}, "states_at_the_fermi_level_per_eV_per_atom": 0.72, "mean_states_per_eV_per_atom_in_ranges_from_the_fermi_level": {"−1.5 to 0 eV": 1.14, "−0.3 to 0 eV": 0.63, "0 to 0.3 eV": 0.51, "0 to 1.5 eV": 0.83}, "shares_at_the_fermi_level_percent": {"Zr 4d": 39, "Fe 3d": 36, "Cu 3d": 5, "the rest": 19}, "states_at_the_fermi_level_per_eV_per_atom_of_its_element": {"Zr 4d": 0.85, "Fe 3d": 0.53, "Cu 3d": 0.24}}, "structure": {"cell": {"a": 4.972, "c": 8.275}, "sites": [["Zr", "4f", "1/3", "2/3", 0.0637], ["Fe", "6h", 0.8308, 0.6616, 0.25], ["Cu", "2a", 0, 0, 0]], "relaxed_in": "r²SCAN", "starting_structure": "a calculated one from the Alexandria database"}, "ground_state": {"method": "r²SCAN", "program": "our DFT code", "energy_above_hull_meV_per_atom": 64, "magnetic_order": "antiferromagnetic"}, "notes_on_the_results": {"notes": ["Within 1.5 eV of the Fermi level the density of states, per eV and atom and averaged over about 0.1 eV, is highest (2.00) at −0.90 eV. It stays above half of that from −1.08 to −0.33 eV. Within 1.5 eV of the Fermi level it is lowest (0.37) at +0.25 eV."]}, "run_times": {"this_property": ["Our DFT code, r²SCAN single point with density of states (12 atoms, 320 k-points, 1,800-point k-mesh for the density of states, spin-polarised): 70 s on 16 vCPUs (AMD EPYC)."]}}